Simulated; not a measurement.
{"formula": "FrLiNd2O4", "space_group": "Cmcm", "property": "relaxed structure and formation energy", "method": {"name": "r²SCAN", "program": "our DFT code", "known_error": "On compounds of trivalent lanthanides with 4f in the core in our tests, it missed measured volumes by 1.5% and five formation enthalpies by 0.1 eV per atom on average."}, "notes": ["DFT took every step of the relaxation. No distortion of lower symmetry was looked for, except any that an order of spins or orbitals brings, so the crystal may be unstable against one.", "The values with spin–orbit coupling rest on a further run, with no atom moved. All the others leave it out.", "The hull is built from a list of measured and predicted phases of these elements, in the same method. Most of those were relaxed by a learned potential and then loosely by DFT, which in a few left the potential's cell as it was.", "A label such as O1 counts that element's sites, in the structure's order.", "Our list of phases has no other structure of this formula, so none was compared.", "Nearly all the compounds of Fr from which the hull is built are copies of like elements' compounds, so a missing competing phase is likelier than usual.", "Nd is calculated as trivalent, with its 4f electrons held in the core, so their moment and levels are left out. Its PAW file is pslibrary's, regenerated with an added f projector that was set by agreement with VASP.", "Holding 4f in the core leaves false steps in formation energy from one lanthanide to the next. In our tests against measurement, and relative to La₂O₃, the sesquioxides in plain r²SCAN are bound too weakly by 0.4 eV for each Pr, 0.25 for Nd and 0.1 for Sm, and too strongly by up to 0.1 for Tb to Er and 0.2 for Tm. Gd's and Lu's, with 4f in the valence, are 0.15 and 0.2 too weak on that scale. The steps are smaller in alloys. The energy above the hull mostly cancels these steps. A frozen 4f shell overstates the lanthanides' contraction. In our r²SCAN tests against measured cells, insulators' volumes were typically 2% too large with Pr or Nd and 1 to 2% too small with Dy to Tm, against 0.5% too large with Y, La or Lu.", "Francium has no stable isotope, so this crystal is radioactive.", "The gap in r²SCAN is usually too narrow, but the 4f levels that are left out, above all Pr's and Tb's, can really lie inside a wide gap, and make the real one narrower still.", "Its values with spin–orbit coupling are our DFT code's without it, plus the changes that VASP finds in r²SCAN, since our DFT code can't add it with our PAW files that hold 4f electrons in the core."], "structure": {"cell": {"a": 3.667, "b": 12.46, "c": 12.065}, "sites": [["Fr", "4c", 0, 0.0986, 0.25], ["Li", "4c", 0, 0.8159, 0.25], ["Nd", "8f", 0, 0.3654, 0.057], ["O", "4a", 0, 0, 0], ["O", "4c", 0, 0.3861, 0.25], ["O", "8f", 0, 0.2454, 0.598]], "relaxed_in": "r²SCAN", "before_relaxation": {"source": "a guess, made by putting other elements into another crystal's structure, with its cell estimated from like compounds, by learned potentials and a fit to DFT's volumes", "space_group": "Cmcm", "cell": {"a": 3.668, "b": 12.426, "c": 12.11}, "sites": [["Fr", "4c", 0, 0.0986, 0.25], ["Li", "4c", 0, 0.8168, 0.25], ["Nd", "8f", 0, 0.3654, 0.0572], ["O", "4a", 0, 0, 0], ["O", "4c", 0, 0.3898, 0.25], ["O", "8f", 0, 0.2471, 0.5986]]}}, "values": {"formation_energy_eV_per_atom": -2.85, "energy_above_hull_meV_per_atom": 0, "band_gap_eV": 3.6, "gap_is_direct": false, "least_direct_gap_eV": 3.64, "density_g_per_cm3": 7.02, "volume_Å3_per_atom": 17.23, "magnetic_order_without_4f_moments": "none", "formation_energy_with_spin_orbit_eV_per_atom": -2.845, "band_gap_with_spin_orbit_eV": 3.57, "least_direct_gap_with_spin_orbit_eV": 3.63, "dimensions_of_bonding": 3, "is_polar": false, "nearest_neighbours_Å": {"Li–O": 1.99, "Nd–O": 2.34, "Fr–O": 3.22}, "neighbours": {"Fr": "8 O (2 at 3.22, 4 at 3.24 and 2 at 3.26 Å) and 2 Li at 3.27 Å [1 more O at 3.58 Å]", "Li": "4 O (2 at 1.99 and 2 at 2.03 Å) [LiO₄, with angles of 100, 129 and 135°]", "Nd": "6 O at 2.34 to 2.58 Å [NdO₆ octahedron, uneven bonds, angles 78 to 103°]", "O1": "4 Nd at 2.58 Å and 2 Fr at 3.26 Å", "O2": "2 Li at 2.03 Å (129° apart), 2 Nd at 2.34 Å and 2 Fr at 3.22 Å", "O3": "1 Li at 1.99 Å, 3 Nd (2 at 2.35 and 1 at 2.39 Å) and 2 Fr at 3.24 Å"}, "shortest_distances_of_other_pairs_Å": {"Li–Nd": 3.03, "Nd–Nd": 3.63, "Fr–Fr": 3.67, "Li–Li": 3.67}, "lowest_mixture_of_other_formulas": [{"formula": "FrNdO2", "space_group": "P6_3/mmc", "share_of_atoms": 0.5, "formation_energy_eV_per_atom": -2.672, "structure_is_by_analogy": true}, {"formula": "LiNdO2", "space_group": "P2_1/c", "share_of_atoms": 0.5, "formation_energy_eV_per_atom": -3.013, "structure_is_from": "the Materials Project"}], "energy_above_that_mixture_meV_per_atom": -8}, "notes_on_the_results": {"notes": ["Through its 4 O, Li shares edges with 4 Nd, and corners with 2 Li (Li–O–Li 129°) and 2 Nd. Through its 6 O, Nd shares edges with 2 Li and 5 Nd, and corners with 1 Li and 3 Nd (Nd–O–Nd 167 to 180°). That count leaves out Fr.", "The formation energy is relative to bcc Fr (a calculated form, as the solid has never been made), bcc Li, double hcp Nd and O₂ molecules.", "The relaxed crystal is itself among the listed phases, one built by analogy with a form of CsLiNd₂O₄.", "No moments survive from a start with parallel spins.", "The band gap is indirect, from Γ to the zone-boundary point k = (0, 1, 0). The least direct gap lies at the zone-boundary point k = (0, 1, 0). Here k is in the reciprocal axes of the conventional cell.", "In VASP's r²SCAN, the gap with spin–orbit coupling is 3.57 eV, against 3.60 eV without it."]}, "run_times": {"relaxation_and_ground_state": ["Our DFT code, r²SCAN single point, 2 runs (16 atoms): 18 s (180 k-points) and 22 s (48 k-points, spin-polarised) on 4 vCPUs (AMD EPYC).", "Our DFT code, r²SCAN relaxation (16 atoms, 48 k-points, 8 steps): 45 s on 4 vCPUs (AMD EPYC).", "Our DFT code, r²SCAN single point with band energies (16 atoms, 48 k-points, bands at 50 k-points): 12 s on 16 vCPUs (Intel Xeon).", "Our DFT code, r²SCAN single point with band energies (16 atoms, 48 k-points, bands at 8 k-points): 25 s on 4 vCPUs (Intel Xeon)."]}}